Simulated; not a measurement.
{"formula": "C13H12N4O4", "space_group": "P2_1", "property": "spin–orbit splittings at the band edges", "method": {"name": "r²SCAN with spin–orbit coupling", "program": "dft", "known_error": "In our tests on 11 semiconductors with no atom heavier than tellurium, r²SCAN's split-off energies were typically 5% under the measured ones (in Carrier and Wei, arXiv:cond-mat/0403409), while its gaps are usually too narrow, and its spin splittings have had only one test against measurement (Sakano et al., arXiv:1205.3005)."}, "notes": ["The bands, and so the gap, were made self-consistent with spin–orbit coupling, with no atom moved.", "Coordinates of k are in the reciprocal axes of the conventional cell.", "The remaining notes are on the crystal's structure and ground state.", "In a crystal of molecules, the gap in r²SCAN+rVV10 was typically 35 to 45% narrower than by G₀W₀ in our tests."], "structure": {"cell": {"a": 8.197, "b": 8.477, "c": 8.799, "beta": 94.52}, "sites": [["C", "2a", 0.0067, 0, 0.3987], ["C", "2a", 0.0201, 0.6168, 0.7112], ["C", "2a", 0.1123, 0.4665, 0.5015], ["C", "2a", 0.1476, 0.257, 0.863], ["C", "2a", 0.1662, 0.7017, 0.7194], ["C", "2a", 0.1743, 0.1259, 0.7715], ["C", "2a", 0.2575, 0.5524, 0.5072], ["C", "2a", 0.2699, 0.3679, 0.8905], ["C", "2a", 0.2823, 0.671, 0.6167], ["C", "2a", 0.3458, 0.3934, 0.2809], ["C", "2a", 0.389, 0.5213, 0.399], ["C", "2a", 0.415, 0.3445, 0.8249], ["C", "2a", 0.4377, 0.2048, 0.7364], ["H", "2a", 0.0723, 0.1401, 0.21], ["H", "2a", 0.0767, 0.0413, 0.7472], ["H", "2a", 0.09, 0.3726, 0.4191], ["H", "2a", 0.1205, 0.9342, 0.4076], ["H", "2a", 0.1898, 0.791, 0.8064], ["H", "2a", 0.2325, 0.4226, 0.2132], ["H", "2a", 0.2513, 0.4729, 0.9566], ["H", "2a", 0.3288, 0.7463, 0.2994], ["H", "2a", 0.3297, 0.2795, 0.3359], ["H", "2a", 0.3945, 0.739, 0.6227], ["H", "2a", 0.4438, 0.382, 0.2046], ["H", "2a", 0.5024, 0.4884, 0.4656], ["O", "2a", 0.025, 0.8938, 0.9933], ["O", "2a", 0.1223, 0.6925, 0.1233], ["O", "2a", 0.3459, 0.9643, 0.2336], ["O", "2a", 0.4819, 0.0697, 0.0583], ["N", "2a", 0.0093, 0.7823, 0.0805], ["N", "2a", 0.3138, 0.0995, 0.7126], ["N", "2a", 0.4231, 0.6711, 0.3241], ["N", "2a", 0.4632, 0.9664, 0.1531]], "relaxed_in": "r²SCAN+rVV10", "starting_structure": "a measured one from the Crystallography Open Database"}, "values": {"r²SCAN_gap_without_the_coupling_eV": 2.17, "r²SCAN_gap_with_the_coupling_eV": 2.17, "valence_top_at": "zone-boundary point k = (0.5, 0, 0)", "conduction_bottom_at": "zone-boundary point k = (0.5, 0, 0)", "valence_spin_splitting_meV": 0, "valence_spin_splitting_coefficient_α_eV_Å": "under 0.05", "conduction_spin_splitting_meV": 0, "conduction_spin_splitting_coefficient_α_eV_Å": "under 0.05"}, "ground_state": {"method": "r²SCAN+rVV10", "program": "dft", "energy_above_hull_meV_per_atom": 408, "magnetic_order": "none"}, "notes_on_the_results": {"notes": ["Without the coupling, neither edge is a threefold level that lies clear of the other bands, so no split-off energy is given.", "Spins at the valence edge: the band's two branches lie within 1 meV of each other. Near the zone-boundary point k = (0.5, 0, 0) they have no splitting that is linear in k, or one with a coefficient under 0.05 eV Å.", "Spins at the conduction edge: the band's two branches lie within 1 meV of each other. Near the zone-boundary point k = (0.5, 0, 0) they have no splitting that is linear in k, or one with a coefficient under 0.05 eV Å."]}, "run_times": {"this_property": ["r²SCAN single point, 2 runs (66 atoms): 16 s (3×3×3 k-mesh) and 37 s (72 k-points) on 16 vCPUs (Intel Xeon).", "r²SCAN single point with band energies, 3 runs (66 atoms, 3×3×3 k-mesh): from 41 s (bands at 18 k-points) to 92 s (bands at 68 k-points) on 16 vCPUs (Intel Xeon), summing to 3.1 min.", "r²SCAN+SOC single point with band energies (66 atoms, 3×3×3 k-mesh, with a search for the band edges over many further k-points): 3.2 min on 16 vCPUs (Intel Xeon).", "Together these used 1.9 vCPU-hours."]}}